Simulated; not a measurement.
{"step": "Ta(NH3)Br4* → Ta(NH3)Br3* + Br*", "face": "ε-TaN(10-11)", "about": "Part of a network of reactions for the thermal atomic layer deposition of TaN on itself. The slab was cut from the crystal at rev-vdW-DF2's lattice (a = 5.210, c = 2.913 Å), and is 9.2 Å thick, with its lowest 58% of atoms held and N outermost. In rev-vdW-DF2 it had the lowest surface energy of 12 endings with the film's own formula, of 4 low-index faces that aren't polar, each in its smallest cell. In rev-vdW-DF2's tests of this slab with Cl, CO and an adatom, a finer k-mesh than the energies' moved an energy of adsorption by up to 0.02 eV (0.7%), a wider cell (where the site was the same) by 0.006 eV (0.3%), and more held layers by 0.03 eV (1.1%), where the percentages are of those energies' mean size. Vibrations are taken on a rigid slab, so by the reduced mass the stretch of a bond to one of its N, other than H's, can be a quarter or more too low. The film is taken to be this form of the crystal, though it may grow in another, or be amorphous.", "method": "Plane-wave PAW DFT in our DFT code. rev-vdW-DF2 made the structures and vibrations, from starts that learned potentials proposed, and r²SCAN+rVV10, optB88-vdW and RPBE are single points on those structures. optB88-vdW is close kin to rev-vdW-DF2, so their agreement shows little, and RPBE has no dispersion, so it binds large fragments too weakly. A star marks what is adsorbed. Each fragment is alone in its cell on a clean face, where a film that grows is crowded and rough. Energies are electronic, with no zero-point energy unless they say so. The slab is Ta48N48, with its lowest 56 atoms held, in a cell of 1.12 nm² by 27.5 Å, with a dipole correction. Its k-mesh is 2×2 shifted for structures and 3×3 shifted for energies, which are extrapolated from a Gaussian smearing of 0.2 eV. Each energy had a search for lower electronic states. rev-vdW-DF2's also tested for a magnet, and the other methods have spin only where it found one. Wavenumbers are with the slab held still, so by the reduced mass the stretch of a bond to one of its atoms is too low, by up to about half where that atom is much the lighter. Reactants and products are each at their lowest found, and apart, from runs that aren't among those timed here. Atoms count as bonded within 1.22 times the sum of their covalent radii plus 0.1 Å, and hollows of different stacking aren't told apart.", "search": "The learned potential PET-MAD began 18 scans and 40 guesses with the bonds half made, and refined the lowest, which it also tried at 24 other places. Another learned potential climbed from 32 copies of the lowest tops. DFT tried 4 of the lowest paths, and a lower one may exist. Moves between sites and conformers are taken to be faster than the step. One calculator jumped between all these structures, which is the likely cause of any warning on its trajectory's energy.", "known_errors": ["Against 15 barriers of small molecules on Ru, Rh, Ir and NiAl, derived from measurements (three are those of functionals that match molecular beams, one of them RPBE), the mean absolute error was 0.41 eV (46% of the mean size) in rev-vdW-DF2, 0.50 (55%) in r²SCAN+rVV10, 0.35 (39%) in optB88-vdW and 0.16 (18%) in RPBE. On average rev-vdW-DF2 put the 7 from the gas 0.56 eV (77%) too low, the 5 splittings on the surface 0.29 eV (31%) too low and the 3 recombinations 0.28 eV (22%) too high. In rev-vdW-DF2, 29 differences between them of over 0.2 eV (0.87 on average) were 58% off, and 86% had the right sign. So rev-vdW-DF2 missed our pass mark (0.2 eV and 25%, with differences under 50% off and 85% right in sign). RPBE met it. Trends between faces are barely tested. No measured case had a halogen, a precursor or a large ligand, or was on Mo or a silicide.", "In all 26 whole reactions that were checked against tabulated enthalpies (of metal halides, carbonyls and RuO₄), all four methods put the way from the gaseous precursor to the film too far uphill, by a mean 1.6 to 1.9 eV a molecule (47% to 57% of the mean size). Their spread doesn't show this error, and how it's shared among the steps is unknown.", "A random 162 steps were searched again on PET-MAD alone, about three times as hard and from another seed. In rev-vdW-DF2 its top was over 0.1 eV lower (about 14% of a typical barrier) in 24, and that much higher in 11. Only 10 of the lower ones were converged saddles that lead to the products, and those were at most 0.5 eV lower.", "As a test of the program alone, VASP made r²SCAN+rVV10 single points on the same structures for 1099 steps of smaller fragments without spin. Its barriers differed from our DFT code's by a mean 0.004 eV (0.6% of their mean size), and by at most 0.03."], "outcome": "The top is a saddle that was converged on DFT's forces, with a negative curvature along its mode. DFT relaxations from its two sides gave the structures before and after it. Those could stop at 0.05 eV/Å, so either may be a shelf and no true minimum.", "top_above_the_reactants_eV": {"rev-vdW-DF2": 0.0, "r²SCAN+rVV10": 0.0, "optB88-vdW": 0.0, "RPBE": -0.01, "range": "0.01 eV, of values near zero (0.00 eV without RPBE)"}, "reaction_energy_eV": {"rev-vdW-DF2": -1.27, "r²SCAN+rVV10": -1.32, "optB88-vdW": -1.22, "RPBE": -1.11, "range": "0.21 eV, 17% of their mean size (0.10 eV without RPBE)", "signs": "agree"}, "rates": {"about": "By transition-state theory, at kT/h over the highest in free energy of the top and the two sides, with no tunnelling, diffusion or count of equivalent paths. Where two fragments meet, a constant is per site, and is to be multiplied by both coverages. The adsorbate's atoms vibrate harmonically on a rigid slab, with imaginary modes and those under 50 cm⁻¹ raised to that, which understates the entropy of what is loosely bound.", "°C": [200, 300, 400], "forward": {"rev-vdW-DF2_zero_point_change_to_the_top_eV": 0.0, "rev-vdW-DF2_prefactor_over_the_top_at_300_°C_per_s": "1.6e+12", "log10_rate_constant_per_s": {"rev-vdW-DF2": [12.2, 12.2, 12.2], "r²SCAN+rVV10": [12.2, 12.2, 12.2], "optB88-vdW": [12.2, 12.2, 12.2], "RPBE": [12.3, 12.3, 12.3], "range": [0.1, 0.1, 0.1], "range_without_RPBE": [0.0, 0.0, 0.0]}}, "backward": {"rev-vdW-DF2_zero_point_change_to_the_top_eV": 0.02, "rev-vdW-DF2_prefactor_over_the_top_at_300_°C_per_s": "4.0e+11", "log10_rate_constant_per_s": {"rev-vdW-DF2": [-2.1, 0.2, 1.9], "r²SCAN+rVV10": [-2.6, -0.1, 1.6], "optB88-vdW": [-1.5, 0.7, 2.3], "RPBE": [-0.3, 1.7, 3.2], "range": [2.3, 1.8, 1.6], "range_without_RPBE": [1.1, 0.8, 0.7]}}}, "in_rev-vdW-DF2": {"apart": {"Ta(NH3)Br4*": "Ta to 1 N and 2 Ta; Br to 2 Ta; Br to 1 Ta (×2)", "Ta(NH3)Br3*": "Ta to 2 N and 5 Ta; Br to 2 Ta; Br to 1 Ta (×2)", "Br*": "Br to 2 Ta"}, "along_the_path": {"before": {"eV_against_the_top_on_the_structures_mesh": -0.01, "parting_Ta1–Br4_Å": 2.92, "bonded": "Ta to 1 N and 2 Ta; Br to 2 Ta; Br to 1 Ta (×2)"}, "top": {"eV_against_the_top_on_the_structures_mesh": 0.0, "parting_Ta1–Br4_Å": 3.17, "bonded": "Ta to 1 N and 2 Ta; Br to 2 Ta; Br to 1 Ta (×2)"}, "after": {"eV_against_the_top_on_the_structures_mesh": -0.43, "parting_Ta1–Br4_Å": 5.13, "bonded": "Ta to 1 N and 2 Ta; Br to 2 Ta (×2); Br to 1 Ta"}}, "at_the_top": {"bonds_to_the_slab_Å": {"Ta1–N(s)": [2.03], "Ta1–Ta(s)": [2.81, 2.98], "Br2–Ta(s)": [2.67, 3.01], "Br3–Ta(s)": [2.62], "Br4–Ta(s)": [2.62]}, "own_bonds_Å": {"Ta1–Br2": 2.83, "Ta1–Br3": 2.68, "Ta1–Br4": 3.17, "Ta1–Br5": 2.55, "Ta1–N6": 2.28, "N6–H7": 1.03, "N6–H8": 1.04, "N6–H9": 1.03}, "bader_charge_e": -0.45, "bader_charges_e": {"Ta1": 1.66, "Br2": -0.55, "Br3": -0.52, "Br4": -0.56, "Br5": -0.56, "N6": -1.12, "H7": 0.39, "H8": 0.43, "H9": 0.38}, "work_function_eV": {"clean": 4.28, "with_it": 4.68}, "d_band_centre_of_the_bonded_atoms_when_clean_eV": 0.83, "largest_move_of_a_slab_atom_Å": 0.13, "wavenumbers_cm-1": "20i 36 50 53 59 82 92 96 104 131 145 153 160 176 177 204 225 276 381 683 725 1253 1564 1578 3183 3352 3414", "structure_Å": "Ta1 0.00 0.00 1.64; Br2 2.41 1.48 1.56; Br3 -2.61 0.44 2.05; Br4 2.41 -2.03 1.96; Br5 0.33 0.52 4.11; N6 -0.68 -2.05 2.35; H7 -0.34 -2.21 3.30; H8 -0.36 -2.83 1.74; H9 -1.71 -2.09 2.38; Ta(s) 1.19 0.22 -0.89; Ta(s) -2.04 0.28 -0.50; N(s) -0.34 1.30 0.12; Ta(s) 3.39 2.85 -0.51; Ta(s) 3.36 -2.31 -0.47"}}, "run_times": ["a search for a fragment's poses with the learned potential PET-MAD (105 atoms): 700 s on 16 vCPUs (AMD EPYC).", "a search for a step's saddles with the learned potential PET-MAD (105 atoms): 785 s on 16 vCPUs (AMD EPYC).", "rev-vdW-DF2 search for a saddle and its ends in our DFT code, with the learned potential PET-MAD choosing the steps, 2 runs (105 atoms): 1,034 to 1,455 s each on 16 vCPUs (AMD EPYC, Intel Xeon).", "rev-vdW-DF2 relaxation of a slab in our DFT code (96 atoms): 72 s on 16 vCPUs (AMD EPYC).", "rev-vdW-DF2 single point on a slab in our DFT code, with a search for lower electronic states, 3 runs (96 to 105 atoms): 88 to 674 s each on 16 vCPUs (AMD EPYC, Intel Xeon).", "r²SCAN+rVV10 single point on a slab in our DFT code, with a search for lower electronic states, 2 runs (96 to 105 atoms): 280 to 356 s each on 16 vCPUs (AMD EPYC).", "optB88-vdW single point on a slab in our DFT code, with a search for lower electronic states, 2 runs (96 to 105 atoms): 127 to 128 s each on 16 vCPUs (Intel Xeon).", "RPBE single point on a slab in our DFT code, with a search for lower electronic states, 2 runs (96 to 105 atoms): 103 to 159 s each on 16 vCPUs (Intel Xeon).", "searches for saddles and their ends with a learned potential, and not DFT (105 atoms): 19 s on one shared H100.", "rev-vdW-DF2 force constants of an adsorbate by finite differences in our DFT code, 2 runs (105 atoms): 682 to 719 s each on 16 vCPUs (AMD EPYC)."]}